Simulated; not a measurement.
{"formula": "YAg3Sc2S6", "space_group": "C2/m", "property": "large polarons", "method": {"name": "r²SCAN, by Fröhlich's model and Feynman's solution of it, from the band masses, the Born charges and the vibrations at Γ", "program": "dft", "known_error": "In our tests on six simple semiconductors and halides, the electrons' coupling lay within 20% of the value that follows from measurements in five (listed by Devreese, arXiv:cond-mat/0004497) and was half of it in CuCl (whose measured phonon we took from memory), and holes, edges of d or f bands and compounds of Pb, Bi or Po weren't tested."}, "notes": ["The remaining notes are on the crystal's structure and ground state.", "r²SCAN puts Cu's and Ag's filled d levels too high, so such a compound's gap is typically 0.6 to 1.1 eV too narrow, and can close."], "caution": "Some of these results are doubtful; see the notes after them.", "values": {"electron_frohlich_coupling": null, "electron_polaron_binding_meV": null, "electron_polaron_mass_m_e": null, "hole_frohlich_coupling": null, "hole_polaron_binding_meV": null, "hole_polaron_mass_m_e": null, "mean_longitudinal_polar_phonon_meV": null}, "structure": {"cell": {"a": 15.449, "b": 3.847, "c": 9.164, "beta": 107.83}, "sites": [["Ag", "2a", 0, 0, 0], ["Ag", "4i", 0.3257, 0, 0.5852], ["Y", "2c", 0, 0, 0.5], ["Sc", "4i", 0.3317, 0, 0.1579], ["S", "4i", 0.1603, 0, 0.0236], ["S", "4i", 0.1827, 0, 0.652], ["S", "4i", 0.4934, 0, 0.7072]], "relaxed_in": "r²SCAN", "starting_structure": "a calculated one from the Alexandria database"}, "ground_state": {"method": "r²SCAN", "program": "dft", "energy_above_hull_meV_per_atom": 31, "magnetic_order": "none"}, "notes_on_the_results": {"notes": ["A vibration at Γ is imaginary, at 28i cm⁻¹, so the crystal would distort. That vibration's kinetic energy is 75% Ag and 14% S. The model can't be solved with that vibration. ε∞, which doesn't depend on the vibrations, is 6.90."]}, "run_times": {"this_property": ["r²SCAN DFPT Γ-point phonons, permittivity and Born charges with their ground state (12 atoms, 60 k-points, further k-points of its own for the field's response): 63 s on 16 vCPUs (Intel Xeon).", "r²SCAN DFPT Γ-point phonons with their ground state (12 atoms, 225 k-points): 2.1 min on 16 vCPUs (Intel Xeon).", "r²SCAN single point with band energies, 2 runs (12 atoms, 36 k-points): 8 s (bands at 105 k-points) and 9 s (bands at 189 k-points) on 16 vCPUs (Intel Xeon).", "r²SCAN single point with band energies, 5 runs (12 atoms, 36 k-points): from 11 s (bands at 1 k-point) to 17 s (bands at 15 k-points) on 4 vCPUs (Intel Xeon), summing to 73 s.", "Together these used 60 vCPU-minutes."]}}